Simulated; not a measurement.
{"formula": "Hf6RhSb2", "space_group": "P-62m", "property": "relaxed structure and formation energy", "method": {"name": "r²SCAN", "program": "dft", "known_error": "On compounds other than oxides and halides in our tests, it missed measured formation enthalpies by 0.06 eV per atom and volumes by 1.6% on average. Its competing phases and elements may have used any of our builds. Put on one zero, their energies agreed within 0.13 meV per atom in nine of ten, but about one magnetic run in fifty ended in another state."}, "notes": ["A learned potential took the relaxation's first steps, and DFT finished it. No distortion of lower symmetry was looked for, except any that an order of spins or orbitals brings, so the crystal may be unstable against one.", "The values with spin–orbit coupling rest on a further run, with no atom moved. All the others leave it out.", "The hull is built from a list of measured and predicted phases of these elements, in the same method. Most of those were relaxed by a learned potential and then loosely by DFT, which in a few left the potential's cell as it was.", "In our tests the cohesive energies of 22 transition metals missed by 0.4 eV per atom on average, and a compound carries its elements' errors in proportion.", "The states at the Fermi level are averaged over about 0.1 eV.", "A label such as Hf1 counts that element's sites, in the structure's order.", "The formation energy is relative to hcp Hf, fcc Rh and rhombohedral Sb.", "Our list of phases has no other structure of this formula, so none was compared."], "values": {"formation_energy_eV_per_atom": -0.623, "energy_above_hull_meV_per_atom": 0, "cohesive_energy_eV_per_atom": 6.03, "band_gap_eV": 0.0, "states_at_fermi_level_per_eV_per_atom": 0.51, "unenhanced_sommerfeld_coefficient_mJ_per_K2_per_mol_of_atoms": 1.19, "density_g_per_cm3": 12.47, "volume_Å3_per_atom": 20.97, "magnetic_order": "none", "formation_energy_with_spin_orbit_eV_per_atom": -0.626, "band_gap_with_spin_orbit_eV": 0.0, "states_at_fermi_level_with_spin_orbit_per_eV_per_atom": 0.51, "dimensions_of_bonding": 3, "is_polar": false, "nearest_neighbours_Å": {"Hf–Rh": 2.64, "Hf–Sb": 2.98}, "neighbours": {"Hf1": "4 Sb at 2.98 Å, 1 Rh at 3.13 Å and 8 Hf (2 at 3.26, 4 at 3.27 and 2 at 3.60 Å)", "Hf2": "2 Rh at 2.64 Å (86° apart), 2 Sb at 2.98 Å and 10 Hf at 3.26 to 3.60 Å", "Rh": "9 Hf (6 at 2.64 and 3 at 3.13 Å)", "Sb": "9 Hf at 2.98 Å"}, "shortest_distances_of_other_pairs_Å": {"Rh–Rh": 3.6, "Sb–Sb": 3.6}, "lowest_mixture_of_other_formulas": [{"formula": "Hf3Sb", "space_group": "I-4", "share_of_atoms": 0.741, "formation_energy_eV_per_atom": -0.439, "structure_is_from": "the Materials Project"}, {"formula": "HfRh", "space_group": "Cmcm", "share_of_atoms": 0.148, "formation_energy_eV_per_atom": -0.946, "structure_is_by_analogy": true}, {"formula": "HfRhSb", "space_group": "F-43m", "share_of_atoms": 0.111, "formation_energy_eV_per_atom": -1.057}], "energy_above_that_mixture_meV_per_atom": -41}, "structure": {"cell": {"a": 7.782, "c": 3.599}, "sites": [["Hf", "3f", 0.4018, 0, 0], ["Hf", "3g", 0.7516, 0, 0.5], ["Rh", "1a", 0, 0, 0], ["Sb", "2d", "1/3", "2/3", 0.5]], "relaxed_in": "r²SCAN", "before_relaxation": {"source": "a calculated one from the Open Quantum Materials Database", "space_group": "P-62m", "cell": {"a": 7.806, "c": 3.6}, "sites": [["Hf", "3f", 0.4004, 0, 0], ["Hf", "3g", 0.7511, 0, 0.5], ["Rh", "1a", 0, 0, 0], ["Sb", "2d", "1/3", "2/3", 0.5]]}}, "notes_on_the_results": {"notes": ["The relaxed crystal is itself among the listed phases, one built by analogy with a form of Hf₆CoSb₂.", "No lower state came from starting with parallel spins."]}, "run_times": {"relaxation_and_ground_state": ["The learned potential PET-MAD, first guess at the structure, which DFT may not use (9 atoms): 13 s on 4 vCPUs (AMD EPYC).", "r²SCAN single point, 5 runs (9 atoms): from 13 s (250 k-points, light settings) to 29 s (686 k-points) on 4 vCPUs (AMD EPYC), summing to 1.9 min.", "r²SCAN relaxation (9 atoms, 250 k-points, 6 steps): 38 s on 4 vCPUs (AMD EPYC).", "r²SCAN relaxation (9 atoms, 686 k-points, 6 steps): 25 s on 16 vCPUs (AMD EPYC).", "r²SCAN single point with band energies (9 atoms, 275 k-points, bands at 132 k-points): 15 s on 16 vCPUs (AMD EPYC).", "r²SCAN single point with density of states (9 atoms, 128 k-points, 1,024-point k-mesh for the density of states): 29 s on 4 vCPUs (AMD EPYC).", "r²SCAN+SOC single point with density of states (9 atoms, 128 k-points, 1,024-point k-mesh for the density of states): 34 s on 16 vCPUs (AMD EPYC).", "Together these used 32 vCPU-minutes."]}}